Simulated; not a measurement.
{"material": "amorphous SiO₂/largely crystalline HfO₂ with an oxide layer of 75% P and 25% Ba", "family": "dipole layers between amorphous silica and largely crystalline hafnia", "design": {"dopant": "P", "codopant": "Ba", "share": 25}, "added_cations_1e14_per_cm2": {"Ba": 1.81, "P": 5.44}, "method": "Learned potentials made this structure. NEP89 quenched the two films, and PET-MAD relaxed them, and then, with every mass set to 25 u, melted the middle of the stack at 5000 K, held it at 3200 K for 4.5 ps, cooled it to 1400 K in 9 ps and then to 100 K, and relaxed it. r²SCAN at 500 eV (PAW, Γ point, dipole correction) then relaxed it for up to 12 steps, towards 0.12 eV/Å. Atoms tagged 0 stayed where the potentials put them, and those tagged 2 moved as one body. The undoped stacks' and crystalline oxides' values were calculated beforehand in the DFT code, with the same PAW files. A threshold shift is the vacuum step of a blank, which is the same stack with a layer of HfO₂, less this stack's. In trials with P alone, no chain of bonds joined the silica to the hafnia in 3 of 16 cells. The shift of such a cell is that of two separate faces with the oxide between them, and not of a bonded gate stack.", "check_against_measurements": "This method missed its check: for six elements, differences between mean shifts were 0.32 V off, where 0.25 was allowed and predicting no change gives 0.44. That supports a large change's direction, and not its size. The other quantities are unchecked. No measured shift was compared for Ba. No measured shift was compared for P.", "limits": "There is no silicon channel, gate metal or fixed charge, and the layer was put at the interface by hand. The potentials have no explicit long-range electrostatics. PET-MAD's energies favour large dipoles more than r²SCAN's do, so it probably exaggerates differences between layers. The slab's free faces can set its gap. The melt's height is fixed by an assumed volume for each oxide, which the added thickness mostly repeats.", "note": "This is one small glass. Its step scatters from glass to glass by 0.6 to 1.2 V, depending on the layer, so only the mean of many is a prediction. A state's shares are as the DFT code divides it among the atoms, and another division would give other shares.", "zero_of_the_shifts": "The blank only adds HfO₂ to HfO₂, which should shift nothing, yet its vacuum step lies 0.26 ± 0.05 V from that of the stack with no layer, for an unknown cause. So the zero of these shifts is unsure by about that much, and those from the blank were mostly more negative than the measured ones.", "threshold_shift_of_all_cells_V": {"mean": -0.817, "standard_error": 0.097, "cells": 127, "mean_from_the_stack_with_no_layer": -0.553}, "r2SCAN": {"vacuum_step_hafnia_less_silica_eV": -0.109, "slab_gap_eV": 3.367, "highest_filled_state_shares": {"O": 0.92, "Si": 0.0, "Hf": 0.05, "P": 0.0, "Ba": 0.03}, "lowest_empty_state_shares": {"O": 0.73, "Si": 0.26, "Hf": 0.0, "P": 0.0, "Ba": 0.01}, "threshold_shift_V": -1.062, "largest_force_left_eV_per_angstrom": 0.098, "dopants": {"Ba": {"effective_coordination_number": 4.16, "oxygen_bond_angstrom": 2.639, "share_of_its_oxygens_on_Si": 0.2, "share_of_its_oxygens_on_Hf": 0.6}, "P": {"effective_coordination_number": 3.89, "oxygen_bond_angstrom": 1.539, "share_of_its_oxygens_on_Si": 0.0, "share_of_its_oxygens_on_Hf": 0.83}}, "Si_O_Si_bridges": 48, "oxygens_on_one_Si": 0, "O_O_bonds": 0}, "structure_from_the_learned_potentials": {"cell_angstrom": [10.5, 10.5, 30.0], "elements": "O O O O O Si Si O O O O O O O Si O O Si O O O Si Si Si Si O O Si O O O Si O Si O O O O O O O Si O O O Si O Si O O Si Si O O Si O Si O O Si Si O O O Si O Si O O Si O Si Hf Hf Hf Hf Hf O O O O Hf O O Hf O Hf Hf Hf O O O O Hf O Hf O O O O O O O O O O O O O O O Hf Hf O Hf O Hf O O O Hf O Hf O O O O Hf O Hf O Hf Hf Hf O O O O O O O O O Hf O P Ba O O P O O P P O O O O O Ba O O O O P O O O P", "tags": "1110111100111110000111101000101100000110110110000100000100101100011000012121212121222121221112221112222122112112122122121111221111112122122122111111111111111111111111111", "positions_angstrom": [[2.975, 8.576, 12.528], [2.328, 7.491, 10.227], [2.16, 4.555, 9.924], [6.349, 4.383, 5.658], [7.049, 8.93, 9.281], [3.11, 7.213, 11.622], [1.878, 4.459, 11.511], [4.705, 7.121, 11.309], [3.03, 7.819, 6.01], [0.044, 4.913, 8.389], [10.356, 0.258, 9.878], [8.09, 3.47, 11.94], [8.625, 9.83, 11.574], [6.231, 5.074, 11.432], [2.456, 10.012, 11.926], [4.617, 9.996, 6.179], [5.6, 1.878, 5.664], [1.66, 4.864, 8.445], [2.139, 3.711, 7.413], [7.09, 7.222, 15.102], [7.395, 7.457, 11.354], [6.542, 3.486, 11.398], [2.456, 8.805, 9.286], [7.954, 4.515, 5.922], [6.108, 6.537, 10.802], [3.749, 8.804, 8.359], [10.024, 2.492, 7.344], [2.183, 3.877, 5.792], [6.504, 2.92, 9.865], [4.959, 3.397, 7.738], [0.86, 10.106, 12.259], [9.562, 3.109, 11.342], [3.728, 3.622, 5.362], [8.817, 10.15, 6.058], [9.662, 0.844, 5.327], [1.021, 2.878, 5.196], [1.15, 9.013, 8.357], [5.373, 2.666, 12.188], [6.288, 6.478, 9.194], [2.187, 6.271, 7.85], [2.494, 5.812, 12.173], [3.912, 2.147, 11.642], [5.723, 0.973, 8.137], [9.499, 8.327, 9.718], [2.615, 10.035, 10.314], [6.803, 7.678, 8.209], [1.872, 5.429, 5.383], [10.202, 9.527, 8.841], [5.679, 7.827, 7.04], [3.424, 0.755, 12.367], [5.149, 3.364, 6.11], [10.038, 2.383, 5.716], [9.385, 9.998, 7.56], [8.171, 4.303, 7.538], [5.798, 0.552, 6.555], [4.085, 2.058, 10.006], [9.48, 3.697, 8.286], [8.848, 3.365, 5.176], [9.92, 1.691, 11.978], [4.233, 8.568, 6.845], [8.117, 8.682, 10.518], [9.338, 3.086, 9.755], [7.244, 10.468, 6.175], [8.555, 5.945, 5.406], [9.135, 7.288, 6.125], [0.245, 4.197, 11.757], [5.296, 2.331, 8.932], [8.223, 7.359, 7.484], [0.26, 7.228, 6.303], [1.817, 6.752, 6.338], [8.934, 8.699, 5.324], [10.055, 0.176, 11.477], [0.94, 1.372, 24.388], [4.86, 4.939, 20.516], [3.535, 3.123, 23.303], [9.973, 8.247, 20.519], [8.783, 6.622, 23.279], [4.158, 3.143, 21.179], [2.418, 4.871, 23.007], [7.996, 8.343, 19.883], [7.663, 4.873, 22.995], [4.917, 1.305, 20.701], [4.905, 3.127, 24.776], [7.348, 10.117, 24.813], [6.2, 1.371, 24.399], [9.351, 10.286, 20.805], [3.536, 6.624, 23.3], [0.82, 6.174, 17.476], [8.781, 10.122, 23.278], [2.092, 3.12, 24.824], [10.171, 7.256, 18.764], [1.548, 8.676, 20.412], [9.872, 6.603, 15.955], [6.2, 4.872, 24.396], [10.15, 3.122, 24.754], [0.944, 4.87, 24.39], [10.076, 2.476, 18.724], [6.631, 4.444, 19.924], [5.95, 6.739, 20.537], [4.945, 1.379, 22.817], [4.945, 8.373, 22.816], [7.349, 6.623, 24.81], [2.09, 6.623, 24.816], [3.835, 10.092, 21.16], [7.664, 8.372, 22.992], [10.192, 1.376, 22.798], [6.453, 10.125, 21.249], [1.139, 3.153, 21.151], [10.193, 8.376, 22.8], [9.035, 3.002, 21.094], [7.368, 3.994, 17.294], [6.201, 8.37, 24.394], [7.716, 6.328, 19.513], [7.348, 3.124, 24.812], [0.944, 8.374, 24.387], [1.13, 6.366, 20.921], [3.533, 10.126, 23.299], [4.904, 10.126, 24.771], [9.463, 1.112, 15.994], [2.089, 10.123, 24.82], [6.528, 5.303, 16.07], [9.049, 6.497, 21.2], [7.886, 3.139, 18.894], [7.463, 6.77, 17.61], [10.151, 6.624, 24.754], [4.904, 6.624, 24.776], [6.7, 1.732, 19.939], [5.254, 8.663, 20.714], [4.737, 6.516, 16.889], [8.283, 8.1, 16.319], [1.501, 7.721, 16.09], [10.421, 4.69, 20.73], [8.781, 3.123, 23.28], [0.066, 1.604, 20.743], [2.417, 1.375, 23.004], [10.192, 4.871, 22.802], [1.114, 4.494, 18.926], [2.419, 8.376, 23.006], [4.943, 4.877, 22.817], [1.847, 2.411, 17.657], [10.148, 10.128, 24.753], [7.664, 1.372, 23.001], [9.055, 4.824, 19.234], [7.499, 10.281, 19.451], [4.076, 4.878, 18.702], [2.15, 7.287, 20.212], [8.674, 5.911, 13.352], [2.593, 0.047, 17.351], [4.761, 4.179, 16.354], [0.328, 7.638, 15.093], [3.509, 6.975, 20.968], [3.8, 1.51, 18.991], [8.446, 0.378, 16.74], [0.63, 3.349, 17.961], [7.381, 10.008, 15.962], [7.076, 4.585, 14.445], [2.726, 3.192, 12.033], [1.464, 0.77, 19.526], [7.673, 1.226, 17.831], [4.385, 9.019, 16.537], [9.859, 8.828, 15.09], [2.52, 5.261, 16.745], [8.891, 9.714, 17.775], [2.367, 7.01, 18.74], [3.968, 5.194, 17.169], [0.113, 4.134, 16.796], [0.588, 7.07, 13.743], [5.704, 9.452, 18.886], [2.455, 1.086, 18.403]]}, "structure_after_r2SCAN": {"cell_angstrom": [10.5, 10.5, 30.0], "elements": "O O O O O Si Si O O O O O O O Si O O Si O O O Si Si Si Si O O Si O O O Si O Si O O O O O O O Si O O O Si O Si O O Si Si O O Si O Si O O Si Si O O O Si O Si O O Si O Si Hf Hf Hf Hf Hf O O O O Hf O O Hf O Hf Hf Hf O O O O Hf O Hf O O O O O O O O O O O O O O O Hf Hf O Hf O Hf O O O Hf O Hf O O O O Hf O Hf O Hf Hf Hf O O O O O O O O O Hf O P Ba O O P O O P P O O O O O Ba O O O O P O O O P", "tags": "1110111100111110000111101000101100000110110110000100000100101100011000012121212121222121221112221112222122112112122122121111221111112122122122111111111111111111111111111", "positions_angstrom": [[2.915, 8.613, 12.522], [2.328, 7.506, 10.224], [2.158, 4.585, 9.929], [6.349, 4.383, 5.658], [7.059, 8.929, 9.272], [3.087, 7.248, 11.638], [1.868, 4.494, 11.522], [4.689, 7.172, 11.328], [3.03, 7.819, 6.01], [0.044, 4.913, 8.389], [10.334, 0.272, 9.862], [8.062, 3.568, 11.965], [8.606, 9.84, 11.557], [6.142, 5.082, 11.412], [2.428, 10.051, 11.914], [4.617, 9.996, 6.179], [5.6, 1.878, 5.664], [1.66, 4.864, 8.445], [2.139, 3.711, 7.413], [6.923, 7.418, 15.308], [7.394, 7.44, 11.348], [6.524, 3.515, 11.397], [2.455, 8.817, 9.289], [7.954, 4.515, 5.922], [6.078, 6.557, 10.808], [3.749, 8.804, 8.359], [10.024, 2.492, 7.344], [2.183, 3.877, 5.792], [6.51, 2.929, 9.866], [4.959, 3.397, 7.738], [0.835, 10.174, 12.237], [9.526, 3.171, 11.362], [3.728, 3.622, 5.362], [8.817, 10.15, 6.058], [9.662, 0.844, 5.327], [1.021, 2.878, 5.196], [1.15, 9.013, 8.357], [5.378, 2.663, 12.183], [6.26, 6.495, 9.196], [2.187, 6.271, 7.85], [2.431, 5.867, 12.194], [3.909, 2.177, 11.64], [5.723, 0.973, 8.137], [9.504, 8.325, 9.721], [2.602, 10.056, 10.301], [6.803, 7.678, 8.209], [1.872, 5.429, 5.383], [10.202, 9.527, 8.841], [5.679, 7.827, 7.04], [3.404, 0.787, 12.342], [5.149, 3.364, 6.11], [10.038, 2.383, 5.716], [9.385, 9.998, 7.56], [8.171, 4.303, 7.538], [5.798, 0.552, 6.555], [4.083, 2.08, 10.0], [9.48, 3.697, 8.286], [8.848, 3.365, 5.176], [9.832, 1.722, 11.954], [4.233, 8.568, 6.845], [8.118, 8.67, 10.52], [9.309, 3.129, 9.768], [7.244, 10.468, 6.175], [8.555, 5.945, 5.406], [9.135, 7.288, 6.125], [0.245, 4.214, 11.763], [5.301, 2.336, 8.939], [8.223, 7.359, 7.484], [0.26, 7.228, 6.303], [1.817, 6.752, 6.338], [8.934, 8.699, 5.324], [10.018, 0.212, 11.46], [0.678, 1.687, 24.679], [4.615, 5.266, 20.8], [3.273, 3.437, 23.594], [9.723, 8.551, 20.803], [8.521, 6.937, 23.57], [3.913, 3.468, 21.458], [2.156, 5.185, 23.298], [7.776, 8.643, 20.134], [7.401, 5.188, 23.286], [4.655, 1.632, 20.996], [4.643, 3.441, 25.067], [7.086, 10.431, 25.104], [5.938, 1.685, 24.69], [9.086, 10.595, 21.093], [3.274, 6.938, 23.591], [0.58, 6.469, 17.751], [8.519, 10.436, 23.57], [1.83, 3.434, 25.115], [9.926, 7.525, 19.042], [1.296, 8.986, 20.678], [9.648, 6.86, 16.194], [5.938, 5.186, 24.687], [9.888, 3.436, 25.046], [0.682, 5.184, 24.681], [9.795, 2.766, 18.996], [6.364, 4.756, 20.175], [5.71, 7.057, 20.829], [4.683, 1.693, 23.108], [4.683, 8.687, 23.107], [7.087, 6.937, 25.102], [1.828, 6.937, 25.107], [3.581, 10.418, 21.453], [7.402, 8.686, 23.283], [9.93, 1.69, 23.089], [6.204, 10.414, 21.526], [0.862, 3.46, 21.44], [9.931, 8.691, 23.091], [8.772, 3.324, 21.373], [7.15, 4.279, 17.557], [5.939, 8.684, 24.686], [7.463, 6.638, 19.778], [7.086, 3.438, 25.104], [0.682, 8.688, 24.678], [0.878, 6.683, 21.203], [3.271, 10.44, 23.59], [4.642, 10.44, 25.062], [8.99, 1.417, 16.165], [1.827, 10.437, 25.111], [6.287, 5.539, 16.312], [8.789, 6.801, 21.476], [7.619, 3.428, 19.176], [7.217, 7.056, 17.859], [9.889, 6.938, 25.045], [4.642, 6.938, 25.067], [6.446, 2.037, 20.244], [4.982, 8.974, 21.017], [4.515, 6.784, 17.104], [8.034, 8.362, 16.553], [1.259, 7.997, 16.347], [10.156, 5.006, 21.02], [8.519, 3.438, 23.571], [-0.213, 1.915, 21.044], [2.155, 1.689, 23.296], [9.93, 5.185, 23.093], [0.851, 4.784, 19.208], [2.157, 8.69, 23.297], [4.681, 5.191, 23.108], [1.566, 2.695, 17.941], [9.886, 10.442, 25.044], [7.402, 1.686, 23.292], [8.788, 5.119, 19.519], [7.235, 10.573, 19.729], [3.848, 5.213, 18.974], [1.892, 7.598, 20.485], [8.527, 5.974, 13.647], [2.335, 0.321, 17.68], [4.513, 4.434, 16.649], [0.095, 7.905, 15.341], [3.25, 7.294, 21.24], [3.535, 1.824, 19.278], [8.06, 0.654, 16.985], [0.358, 3.643, 18.251], [7.003, 10.22, 16.255], [6.803, 4.777, 14.682], [2.747, 3.243, 12.021], [1.202, 1.086, 19.834], [7.317, 1.5, 18.094], [4.186, 9.32, 16.873], [9.628, 9.094, 15.339], [2.289, 5.552, 17.023], [8.602, 10.021, 17.996], [2.12, 7.323, 19.014], [3.738, 5.483, 17.44], [-0.137, 4.418, 17.069], [0.379, 7.339, 13.992], [5.448, 9.731, 19.177], [2.188, 1.382, 18.707]]}, "run_times": ["melt and quench of 2 cells with the learned potential PET-MAD, 64 runs (169 atoms): 2,009 to 7,471 s each on 4 vCPUs (AMD EPYC, Intel Xeon).", "r²SCAN relaxation, 128 runs (169 atoms): 152 to 1,384 s each on 16 vCPUs (AMD EPYC, Intel Xeon).", "HSE06 single point, 4 runs (169 atoms): 619 to 763 s each on 16 vCPUs (AMD EPYC)."]}